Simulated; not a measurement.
{"material": "amorphous Ge₆S₅₇Se₃₇", "family": "selector and phase-change alloys", "design": {"base": "S", "second": "Ge", "second_percent": 6, "third": "Se", "third_percent": 37, "fourth": null, "fourth_percent": 0}, "nominal_atomic_percent": {"Ge": 6.0, "S": 57.0, "Se": 37.0}, "method": "One cell of this glass, which learned potentials quenched from the melt and DFT then relaxed. One cell's values scatter about the glass's. The melts were cooled under a load, which was chosen to bring six trial glasses near their measured densities. So fast a quench leaves more disorder than a real glass has, and the composition may really crystallise or unmix. VASP then calculated the cells in r²SCAN+rVV10 at one k-point, without spin. A cell counts as relaxed if no force is over 0.15 eV/Å. A learned potential proposes how the ions follow a strain or a field, and directions in which it slides are pinned. That can leave one cell's modulus a fifth too high. The moduli are Voigt's averages, an upper bound. Neighbours are counted within 0.4 Å of the sum of their covalent radii but not across four-membered rings, and their means are over the atoms. The mean bond length averages each kind of bond's median. The formation energy is from the elements' crystals and molecules, whose runs had their own cutoff and k-meshes, with no correction. The electrons' responses are plain r²SCAN's. The spectrum is of independent electrons on a finer mesh, with the empty bands raised by HSE06's shift. Tauc's line is fitted where α is 100,000 to 400,000 per cm. The index is at 1550 nm, from that spectrum alone. The index leaves out the defects' absorption, below the Tauc gap or under 0.25 eV in r²SCAN. A nearly gapless cell's index can be a fifth from the others'.", "check_against_measurements": {"summary": "Against measurements on chalcogenide films and glasses, this method's mean error, and its root-mean-square error in a change, were: density 3% low and 4% (32 cases, and 1 with no value); Young's modulus 14% low and 20% (32 cases); index 7% high and 11% (18 cases); dielectric constant κ 4% high and 24% (8 cases, and 2 with no value); Tauc gap 22% low and 29% (27 cases). Over amorphous materials of all sorts, they were 1% high and 2% for 50 bond lengths, and 1% high and 13% for 53 coordination numbers. Between like materials the Tauc gap did no better than predicting no change. There were too few cases to judge dielectric constant κ. No formation energy or thermal conductivity was compared.", "properties": {"density": {"bar": "met", "least_change_taken_as_resolved": "10%"}, "Young's modulus": {"bar": "missed, with an error in a change of 20%, against a bar of 13% and 44% for predicting no change", "least_change_taken_as_resolved": "22%"}, "refractive index": {"bar": "missed, with an error in a change of 11%, against a bar of 3.5% and 22% for predicting no change", "least_change_taken_as_resolved": "13%"}, "mean bond length": {"bar": "missed, with an error in a change of 2.7% among films, against a bar of 2% and 22% for predicting no change", "least_change_taken_as_resolved": "4%"}, "mean coordination number": {"bar": "missed, with an error in a change of 13% (15% among films), against a bar of 10% and 69% for predicting no change", "least_change_taken_as_resolved": "17%"}}, "failed": {"Tauc gap, between like materials": "an error in a change of 29%, against a bar of 9% and 24% for predicting no change"}}, "atoms_in_the_cell": {"Ge": 6, "S": 57, "Se": 37}, "density_g_per_cm3": 2.902, "youngs_modulus_gpa": 10.541, "mean_coordination": 2.12, "mean_bond_length_angstrom": 2.202, "formation_energy_ev_per_atom": 0.034, "static_dielectric_constant": 5.731, "refractive_index": 2.224, "tauc_gap_ev": 2.019, "bulk_modulus_gpa": 8.195, "shear_modulus_gpa": 4.1, "electronic_dielectric_constant": 5.006, "hse06_gap_between_levels_at_gamma_ev": 2.394, "failures": [], "structure_from_the_learned_potential": {"cubic_cell_side_angstrom": 14.286, "positions_angstrom": {"Ge": [[3.362, 4.603, 9.612], [11.123, 6.49, 14.158], [2.364, 8.084, 9.64], [5.488, 7.934, 4.205], [5.496, 4.695, 3.151], [11.882, 9.696, 13.292]], "S": [[7.923, 5.452, 6.613], [1.881, 6.446, 0.39], [10.593, 7.439, 6.57], [8.311, 8.403, 10.976], [11.225, 5.688, 1.963], [8.767, 11.977, 8.979], [3.459, 6.964, 4.441], [4.0, 5.262, 11.641], [1.377, 9.729, 6.667], [0.574, 8.205, 11.015], [12.251, 11.701, 3.084], [5.171, 6.764, 10.879], [12.533, 6.926, 6.655], [13.45, 7.294, 9.842], [2.297, 2.633, 10.022], [6.791, 6.511, 3.082], [8.377, 0.364, 11.07], [11.799, 1.672, 5.766], [5.134, 9.981, 3.311], [4.073, 8.486, 11.049], [10.309, 8.199, 10.638], [4.005, 5.03, 4.815], [13.522, 11.129, 13.805], [0.057, 9.261, 1.919], [11.476, 4.874, 11.037], [8.622, 0.528, 5.313], [11.469, 4.541, 13.056], [11.6, 7.414, 3.002], [7.81, 4.397, 10.469], [2.829, 9.662, 8.106], [0.495, 4.643, 5.643], [7.029, 10.919, 9.224], [2.619, 10.826, 13.404], [3.342, 9.777, 2.364], [6.618, 8.478, 6.046], [13.774, 12.058, 11.959], [6.331, 6.672, 7.004], [6.73, 2.952, 3.801], [3.184, 12.924, 7.889], [13.359, 5.278, 10.303], [7.529, 4.673, 12.455], [0.883, 3.62, 7.332], [1.294, 4.566, 0.502], [13.854, 14.055, 12.295], [10.896, 11.408, 6.277], [7.498, 8.917, 9.157], [7.255, 1.594, 14.145], [11.614, 2.484, 7.631], [1.093, 4.113, 2.549], [12.858, 7.718, 13.592], [1.743, 2.766, 11.97], [10.101, 9.619, 0.395], [4.376, 12.1, 10.942], [9.287, 7.833, 14.037], [12.634, 13.721, 8.673], [2.311, 6.194, 8.454], [3.907, 12.342, 12.864]], "Se": [[3.828, 9.336, 0.197], [8.724, 3.004, 13.459], [6.363, 2.833, 9.74], [13.357, 3.238, 2.617], [9.521, 6.062, 8.006], [11.013, 0.832, 0.088], [4.079, 0.519, 7.255], [2.514, 13.049, 9.963], [2.917, 1.471, 0.818], [9.287, 13.389, 2.449], [5.505, 14.175, 2.198], [4.235, 6.393, 0.369], [9.909, 2.171, 4.711], [9.881, 13.017, 0.198], [9.377, 12.664, 11.008], [11.837, 0.751, 12.207], [5.09, 3.964, 8.134], [13.809, 7.538, 3.197], [4.782, 4.235, 0.939], [7.713, 1.433, 7.221], [13.967, 14.245, 1.233], [13.656, 1.006, 3.293], [0.091, 0.667, 9.032], [6.621, 0.307, 12.352], [1.943, 13.665, 1.325], [11.363, 10.118, 11.009], [0.89, 1.4, 6.897], [12.276, 10.38, 7.636], [10.847, 0.808, 8.811], [7.141, 12.545, 2.731], [3.533, 1.648, 12.88], [0.053, 11.44, 7.165], [0.042, 10.996, 3.282], [5.224, 1.341, 4.042], [10.977, 10.392, 4.327], [6.326, 14.022, 7.838], [12.632, 5.048, 5.345]]}}, "structure_relaxed_by_dft": {"cubic_cell_side_angstrom": 14.369, "positions_angstrom": {"Ge": [[3.405, 4.536, 9.71], [11.422, 6.66, 14.229], [2.5, 8.049, 9.633], [5.958, 7.489, 3.916], [5.383, 4.264, 3.134], [11.962, 9.886, 13.355]], "S": [[8.199, 5.337, 6.805], [2.124, 6.588, 0.489], [10.764, 7.519, 6.594], [8.514, 8.485, 10.951], [11.539, 5.982, 2.005], [8.545, 12.215, 9.215], [3.759, 7.002, 4.087], [4.115, 5.231, 11.707], [1.329, 9.838, 6.784], [0.743, 8.227, 11.042], [12.508, 11.767, 3.204], [5.311, 6.697, 10.889], [12.69, 7.027, 6.647], [13.623, 7.467, 9.864], [2.102, 2.707, 10.065], [7.096, 5.694, 3.264], [8.095, 0.415, 11.366], [11.461, 1.791, 5.803], [6.281, 9.257, 2.531], [4.247, 8.449, 11.02], [10.51, 8.436, 10.56], [3.903, 5.025, 4.654], [13.525, 11.402, 13.944], [0.539, 9.446, 2.221], [11.602, 5.1, 11.11], [8.444, 0.125, 5.398], [11.756, 4.714, 13.13], [12.027, 7.696, 3.006], [7.974, 4.374, 10.611], [2.856, 9.691, 8.124], [0.479, 4.55, 5.678], [6.933, 10.955, 9.455], [2.682, 10.714, 13.603], [4.411, 9.923, 2.129], [6.914, 8.233, 5.809], [13.783, 12.326, 12.102], [6.554, 6.547, 6.945], [6.285, 2.402, 3.992], [2.977, 13.044, 8.023], [13.422, 5.438, 10.245], [7.628, 4.711, 12.585], [0.667, 3.508, 7.396], [1.364, 4.78, 0.48], [13.829, 14.329, 12.419], [11.053, 11.602, 6.339], [7.636, 9.062, 9.172], [7.439, 1.738, 0.173], [11.301, 3.009, 7.393], [1.122, 4.205, 2.529], [13.094, 7.982, 13.655], [1.507, 2.862, 11.985], [10.138, 9.65, 0.31], [4.263, 12.473, 11.205], [9.492, 7.812, 13.957], [11.943, 14.321, 8.74], [2.418, 6.151, 8.471], [3.573, 12.528, 13.096]], "Se": [[4.241, 9.346, 14.274], [8.841, 3.099, 13.622], [6.552, 2.809, 9.839], [13.44, 3.378, 2.523], [9.676, 6.276, 8.139], [11.028, 0.812, 0.245], [3.787, 0.603, 7.373], [2.37, 13.192, 10.112], [2.759, 1.532, 0.755], [9.058, 13.032, 2.373], [5.338, 14.126, 1.695], [4.494, 6.354, 0.418], [9.537, 1.836, 4.646], [10.047, 12.98, 0.26], [9.205, 12.83, 11.223], [11.765, 0.858, 12.422], [5.188, 3.886, 8.275], [14.23, 7.665, 3.319], [4.755, 4.098, 0.834], [7.649, 1.16, 7.293], [13.945, 14.302, 1.346], [13.629, 1.175, 3.292], [14.048, 0.574, 9.035], [6.554, 0.404, 12.879], [1.855, 13.789, 1.402], [11.5, 10.372, 11.069], [0.505, 1.286, 6.952], [12.307, 10.587, 7.833], [10.697, 1.695, 9.155], [6.828, 12.377, 2.168], [3.244, 1.642, 12.869], [0.069, 11.529, 7.566], [0.222, 11.135, 3.599], [4.811, 0.786, 3.75], [11.169, 10.511, 4.437], [6.003, 14.181, 8.074], [12.79, 5.211, 5.263]]}}, "run_times": ["melt and quench on a learned NEP in LAMMPS, and an anneal on PET-MAD-S 1.6, 6 runs (100 atoms): 1,109 to 1,261 s each on 4 vCPUs (AMD EPYC).", "r²SCAN+rVV10 relaxation in VASP, 6 runs (100 atoms): 770 to 5,862 s each on 16 vCPUs (AMD EPYC, Intel Xeon).", "r²SCAN response to a field in VASP, 4 runs (100 atoms): 2,533 to 3,601 s each on 16 vCPUs (AMD EPYC).", "r²SCAN+rVV10 force constants in VASP, 4 runs (100 atoms): 433 to 800 s each on 16 vCPUs (AMD EPYC, Intel Xeon).", "r²SCAN+rVV10 elastic constants in VASP, 5 runs (100 atoms): 1,065 to 1,497 s each on 16 vCPUs (AMD EPYC, Intel Xeon).", "HSE06 levels in VASP, 4 runs (100 atoms): 178 to 251 s each on 16 vCPUs (AMD EPYC, Intel Xeon).", "r²SCAN optical spectrum in VASP, 4 runs (100 atoms): 477 to 992 s each on 16 vCPUs (AMD EPYC, Intel Xeon).", "r²SCAN+rVV10 elastic constants in VASP, with no result: 1,386 s on 16 vCPUs (Intel Xeon)."]}